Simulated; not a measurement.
{"formula": "Ba2V2F11", "space_group": "P3_2", "property": "Bader charges", "method": {"name": "r²SCAN+U (U = 1 eV on V), with Bader's analysis of the density", "program": "our DFT code", "known_error": "In our tests on over 100 crystals, our DFT code's and VASP's mean charges of an element differed by 0.01 e in the median, and by about 0.3 e at most, in perchlorates, where our DFT code's match a calculation with all the electrons."}, "notes": ["Sites are numbered by element in the order of the structure's list, and are given only where an element's atoms differ by 0.05 e or more.", "A Bader charge is not an oxidation state: in a salt it's usually smaller, and in an alloy it also counts how the atoms share the space.", "Our own script averages the atoms' charges, and gives any maximum of the density on a bond between two like atoms of a non-metal or metalloid to those atoms.", "The remaining notes are on the crystal's structure and ground state.", "In our tests on five chlorides and bromides, the gap in r²SCAN with a U was up to 1.5 eV too narrow. We have tested no fluoride, whose gap may be several eV too narrow.", "r²SCAN+U can choose the wrong magnetic order, or give one to a crystal that really has none."], "caution": "The crystal's structure or ground state is in some doubt; see the notes after the results.", "structure": {"cell": {"a": 9.236, "c": 10.83}, "sites": [["Ba", "3a", 0.1128, -0.0121, 0], ["Ba", "3a", 0.5147, 0.1721, 0.7573], ["V", "3a", 0.0476, 0.5574, 0.8618], ["V", "3a", 0.3425, 0.0932, 0.3734], ["F", "3a", -0.1461, 0.3625, 0.1603], ["F", "3a", 0.0853, 0.438, 0.7539], ["F", "3a", -0.0339, 0.1671, 0.4428], ["F", "3a", -0.0326, 0.646, -0.0241], ["F", "3a", 0.1177, 0.4661, 0.9909], ["F", "3a", 0.1658, 0.0003, 0.4822], ["F", "3a", 0.2495, 0.4864, 0.5224], ["F", "3a", 0.1896, 0.0424, 0.2418], ["F", "3a", 0.4333, 0.2215, 0.9782], ["F", "3a", 0.3782, 0.3268, 0.4], ["F", "3a", 0.653, 0.48, 0.5746]], "relaxed_in": "r²SCAN+U (U = 1 eV on V)", "starting_structure": "a calculated one from the Materials Project"}, "values": {"mean_charges_e": {"Ba": 1.75, "V": 2.27, "F": -0.73}, "charges_of_unlike_sites_e": {"V1": 2.42, "V2": 2.13, "F1": -0.76, "F2": -0.62, "F3": -0.83, "F4": -0.7, "F5": -0.69, "F6": -0.73, "F7": -0.62, "F8": -0.76, "F9": -0.85, "F10": -0.72, "F11": -0.76}, "mean_basin_volumes_Å3": {"Ba": 24.9, "V": 7.3, "F": 15.2}}, "ground_state": {"method": "r²SCAN+U", "program": "our DFT code", "energy_above_hull_meV_per_atom": 105, "magnetic_order": "ferromagnetic", "kind_of_order_is_decided_in_this_method": false}, "notes_on_the_results": {"notes": ["The basins leave out 13% of the cell, where the density is under 0.001 electrons per bohr³.", "The remaining notes are on the crystal's structure and ground state.", "The crystal's relaxation moved far from the starting structure.", "The magnetic order is undecided, since the lowest states are too close to rank with confidence."]}, "run_times": {"this_property": ["Our DFT code, r²SCAN+U single point with Bader charges (45 atoms, 4×4×4 k-mesh, spin-polarised): 4.5 min on 16 vCPUs (Intel Xeon)."]}}